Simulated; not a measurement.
{"formula": "MgVB3", "space_group": "Cmcm", "property": "relaxed structure and formation energy", "method": {"name": "r²SCAN", "program": "dft", "known_error": "On alloys and other crystals with few anions or none in our tests, it missed measured formation enthalpies by 0.05 eV per atom and volumes by 1.5% on average. Its competing phases and elements may have used any of our builds. Put on one zero, their energies agreed within 0.13 meV per atom in nine of ten, but about one magnetic run in fifty ended in another state."}, "notes": ["A learned potential took the relaxation's first steps, and DFT finished it. No distortion of lower symmetry was looked for, except any that an order of spins or orbitals brings, so the crystal may be unstable against one.", "The hull is built from a list of measured and predicted phases of these elements, in the same method. Most of those were relaxed by a learned potential and then loosely by DFT, which in a few left the potential's cell as it was.", "In our tests the cohesive energies of 22 transition metals missed by 0.4 eV per atom on average, and a compound carries its elements' errors in proportion.", "The states at the Fermi level are averaged over about 0.1 eV.", "A label such as B1 counts that element's sites, in the structure's order.", "The formation energy is relative to hcp Mg, bcc V and α-rhombohedral B.", "Our list of phases has no other structure of this formula, so none was compared."], "values": {"formation_energy_eV_per_atom": -0.445, "energy_above_hull_meV_per_atom": 94, "cohesive_energy_eV_per_atom": 5.44, "band_gap_eV": 0.0, "states_at_fermi_level_per_eV_per_atom": 0.15, "unenhanced_sommerfeld_coefficient_mJ_per_K2_per_mol_of_atoms": 0.35, "density_g_per_cm3": 3.83, "volume_Å3_per_atom": 9.35, "magnetic_order": "none", "dimensions_of_bonding": 3, "is_polar": false, "nearest_neighbours_Å": {"B–B": 1.7, "V–B": 2.28, "Mg–B": 2.36}, "neighbours": {"Mg": "7 B (2 at 2.36, 4 at 2.38 and 1 at 3.05 Å) and 6 Mg (4 at 3.00 and 2 at 3.01 Å)", "V": "12 B at 2.28 to 2.36 Å, 6 V (2 at 2.90, 2 at 3.01 and 2 at 3.13 Å) and 2 Mg at 3.08 Å", "B1": "2 B at 1.70 Å (124° apart), 2 V at 2.33 Å and 5 Mg (4 at 2.38 and 1 at 3.05 Å)", "B2": "3 B at 1.73 Å and 6 V (2 at 2.28 and 4 at 2.32 Å)", "B3": "3 B (2 at 1.70 and 1 at 1.73 Å), 4 V at 2.36 Å and 2 Mg at 2.36 Å"}, "lowest_mixture_of_other_formulas": [{"formula": "MgV2B6", "space_group": "R-3m", "share_of_atoms": 0.9, "formation_energy_eV_per_atom": -0.599, "structure_is_from": "our own calculations"}, {"formula": "Mg", "share_of_atoms": 0.1}], "energy_above_that_mixture_meV_per_atom": 94}, "structure": {"cell": {"a": 3.127, "b": 19.873, "c": 3.008}, "sites": [["Mg", "4c", 0, 0.1978, 0.25], ["V", "4c", 0, 0.9377, 0.25], ["B", "4c", 0, 0.351, 0.25], ["B", "4c", 0, 0.5216, 0.25], ["B", "4c", 0, 0.6089, 0.25]], "relaxed_in": "r²SCAN", "before_relaxation": {"source": "a calculated one from the Alexandria database", "space_group": "Cmcm", "cell": {"a": 3.144, "b": 19.81, "c": 3.019}, "sites": [["Mg", "4c", 0, 0.1987, 0.25], ["V", "4c", 0, 0.9373, 0.25], ["B", "4c", 0, 0.35, 0.25], ["B", "4c", 0, 0.5216, 0.25], ["B", "4c", 0, 0.6095, 0.25]]}}, "notes_on_the_results": {"notes": ["No lower state came from starting with parallel spins.", "Its electrons could fill whole bands, but these overlap the next by at least 0.74 eV."]}, "run_times": {"relaxation_and_ground_state": ["The learned potential PET-OMat, first guess at the structure, which DFT may not use (10 atoms): 8 s on 4 vCPUs (Intel Xeon).", "r²SCAN single point, 5 runs (10 atoms): from 6 s (336 k-points, light settings) to 14 s (960 k-points) on 4 vCPUs (AMD EPYC), summing to 47 s.", "r²SCAN relaxation (10 atoms, 384 k-points, 6 steps): 6 s on 16 vCPUs (AMD EPYC).", "r²SCAN single point with band energies, 2 runs (10 atoms, 448 k-points): 10 s (bands at 410 k-points) and 11 s (bands at 1,265 k-points) on 16 vCPUs (AMD EPYC).", "r²SCAN single point with band energies, 2 runs (10 atoms, 448 k-points): 11 s (bands at 17 k-points) and 12 s (bands at 34 k-points) on 4 vCPUs (AMD EPYC).", "Together these used 12 vCPU-minutes."]}}